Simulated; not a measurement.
{"formula": "Y3Sc2Al3O12", "space_group": "Ia-3d", "property": "an insulator's quasiparticle gap, as photoemission measures it", "method": {"name": "G₀W₀, starting from the crystal as relaxed in r²SCAN", "program": "dft", "settings": {"start": "PBE"}, "as_run": ["G₀W₀ from PBE, by the DFT code, on the structure that r²SCAN relaxed in the DFT code, with the screening's full dependence on frequency and without spin–orbit coupling or phonons."], "by_quantity": ["band gap, least direct gap: G₀W₀ from PBE"], "in_general": "One step of many-body perturbation theory corrects a starting functional's band edges for screened exchange and correlation. Excitons, phonons and spin–orbit coupling, which usually lower absorption edges, are left out. Started from r²SCAN it averaged 0.1 eV above 24 simple solids' measured gaps, and started from HSE06 0.3, scattering by 0.2. From r²SCAN, shallow filled d levels left gaps too narrow, by 1.4 eV in CuCl and 0.5 in ZnO, probably partly because our basis is incomplete. The DFT code calculates the quasiparticle levels. Our own scripts extrapolate them in plane waves and k-points, interpolate the corrections onto the crystal's denser bands, and for heavy atoms may estimate spin–orbit coupling from its effect in r²SCAN.", "caveats": ["One step of GW depends on its start. From PBE it usually leaves gaps too narrow, most with shallow filled d levels, or where it more than doubles PBE's gap."]}, "notes": ["G₀W₀ from PBE, by the DFT code, on the structure that r²SCAN relaxed in the DFT code, with the screening's full dependence on frequency and without spin–orbit coupling or phonons."], "structure": {"cell": {"a": 12.333}, "sites": [["Y", "24c", 0.125, 0, 0.25], ["Sc", "16a", 0, 0, 0], ["Al", "24d", 0.375, 0, 0.25], ["O", "96h", 0.0315, 0.0568, 0.6568]], "relaxed_in": "r²SCAN", "starting_structure": "a calculated one from the Materials Project"}, "values": {"band_gap_by_G₀W₀_from_PBE_in_eV": 6.77, "least_direct_gap_by_G₀W₀_from_PBE_in_eV": 6.77, "excess_of_the_least_direct_gap_over_the_band_gap_by_G₀W₀_from_PBE_in_eV": 0}, "notes_on_the_results": {"notes": ["Band gap by G₀W₀: 6.77 eV, direct, at Γ.", "In PBE, G₀W₀'s two edge states lie 4.40 eV apart. With bare exact exchange in place of PBE's exchange and correlation they would lie 15.2 eV apart, so screening takes back 8.5 eV. The quasiparticles' weights Z are 0.77 at the top and 0.83 at the bottom.", "Convergence: 8 k-points, with the screening and the empty bands cut off at 100 eV, give an unconverged 6.26 eV. Extrapolating the mesh, from 2 and 8 points, changes that by 0.00 eV. Extrapolating the basis, by runs with harder PAW files and cutoffs of up to 260 eV on a coarser mesh, and by a remainder that is fitted to higher cutoffs in small cells, changes it by +0.51 eV. The numerical error is about ±0.10 eV, mostly from the basis.", "Spin–orbit coupling changes r²SCAN's gap by under 0.02 eV."], "on_the_method": {"caveats": ["The numerical error is about ±0.10 eV, mostly from the basis."], "uncertainty_of_the_calculation": {"band gap": "0.1 eV"}}}, "run_times": {"this_calculation": ["G₀W₀@PBE quasiparticle energies with their ground state, 3 runs (80 atoms): from 4.9 min (1 k-point, 2,402 bands, 100 eV screening cutoff) to 17 min (2 k-points, 2,402 bands, 100 eV screening cutoff) on 16 vCPUs (AMD EPYC), summing to 32 min.", "G₀W₀@PBE quasiparticle energies with their ground state, 3 runs (80 atoms): from 34 min (1 k-point, 4,834 bands, 165 eV screening cutoff) to 96 min (1 k-point, 9,249 bands, 260 eV screening cutoff) on 60 vCPUs, summing to 2.9 h.", "r²SCAN+SOC single point with band energies (80 atoms, 3×3×3 k-mesh, with a search for the band edges over many further k-points): 1.9 min on 16 vCPUs (AMD EPYC).", "Together these used 181 vCPU-hours."]}}